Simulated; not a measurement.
{"formula": "GaAs", "space_group": "F-43m", "property": "a dopant's or impurity's charge states, levels and formation energy", "of": {"defect": "interstitial Si"}, "series": ["Guests between the atoms in GaAs (F-43m)", "Si between the atoms in different crystals"], "results": {"r²SCAN": {"method": {"name": "r²SCAN supercell at one k-point, searched from several starting structures in PBEsol, with more supplied afterwards, corrected for its size, and set against HSE06's band edges, with the energies of the states that are stable or nearly so from a larger supercell of 128 atoms at four k-points", "program": "VASP 6.6.1 for the supercells and the alignment of the band edges, and our DFT code for the host's permittivities, gap in HSE06 and competing phases, with our own scripts for the search, the relaxations and the size correction", "known_error": "As it's run here, against 10 measured levels of interstitials (all in Si or Ge), this method was 0.08 eV off on average, or 7% of the gap (18% at worst), where guessing mid-gap is 27% off. Any that it didn't find in the gap (2) count as at its edge. That passed our mark. The tests of the method as it's run here weren't blind: the calculation, and our rules for which values count, were refined after results on those cases had been seen, though nothing was fitted to them. Formation energies were checked only for 8 interstitial 3d metals in Si, and were 0.43 eV (16%) from measured ones on average, and mostly too low.", "formation_energies": "They are VASP's, all lowered by 0.02 eV, which is our DFT code's difference from it on single points at a charge of +2, each with its own elements. That is because VASP's PAW files here are lighter."}, "values": {"host_band_gap_in_HSE06_eV": 1.36, "stable_charges": [2, 0, -2], "further_charges_may_be_stable": true, "transition_levels": [{"charges": "+2/0", "above_valence_band_eV": 0.84, "below_conduction_band_eV": 0.52}, {"charges": "0/-2", "above_valence_band_eV": 1.31, "below_conduction_band_eV": 0.05}], "formation_energy_with_fermi_level_at_valence_band_top_eV": {"+2": 2.59, "+1": 3.79, "0": 4.26, "-1": 5.64, "-2": 6.88}, "formation_energy_with_fermi_level_in_mid_gap_eV": 3.94, "growth_for_these_energies": {"favours_the_defect": "most", "chemical_potentials_from_elements_at_0_K_eV": {"Si": 0.0}, "in_equilibrium_with": ["elemental Si"]}}, "bader_charges": {"method": "Bader's partition of r²SCAN's density in our DFT code, on VASP's structures and spins, in units of e. They are usually much smaller than formal charges.", "by_the_cell's_charge": {"+2": {"guest": 1.03, "nearest_neighbours": [{"element": "Ga", "count": 1, "mean_charge": 0.35, "in_the_perfect_crystal": 0.77}, {"element": "As", "count": 4, "mean_charge": -0.74, "in_the_perfect_crystal": -0.77}]}, "0": {"guest": -0.08, "nearest_neighbours": [{"element": "Ga", "count": 3, "mean_charge": 0.63, "in_the_perfect_crystal": 0.77}, {"element": "As", "count": 1, "mean_charge": -0.51, "in_the_perfect_crystal": -0.77}]}, "−2": {"guest": -0.17, "nearest_neighbours": [{"element": "Ga", "count": 4, "mean_charge": 0.54, "in_the_perfect_crystal": 0.77}]}}}, "second_code": {"method": "Our DFT code repeated the stable states in r²SCAN as single points on VASP's structures and spins, with its own PAW files and its own energies of the elements. It then searched each for a lower electronic state, with the spin free and the atoms held. The structures, the band edges, any change in a larger supercell and any hydrogen-like estimate are taken from the first calculation, so those aren't checked.", "levels_above_valence_band": {"(+2/0)": {"VASP_eV": 0.84, "dft_eV": 0.84, "difference_as_percent_of_the_gap": 0.3}, "(0/−2)": {"VASP_eV": 1.31, "dft_eV": 1.31, "difference_as_percent_of_the_gap": 0.4}}, "formation_energy_from_the_elements_in_mid_gap": {"VASP_eV": 3.96, "dft_eV": 3.94, "difference_as_percent": -0.5}, "search_by_charge": {"+2": "It found no state more than 0.05 eV lower.", "0": "It found no state more than 0.05 eV lower.", "−2": "It found no state more than 0.05 eV lower."}}, "g0w0": {"method": "Our DFT code ran G₀W₀ from r²SCAN, without spin–orbit coupling, on the host's own cell, with a k-mesh of 4×4×4, and on the defect's closed shells, with the supercell's 54 sites and one k-point. A closed shell's quasiparticle gives the level with the atoms held, and our own code corrects that for the cell's size, taking its charge as a point. VASP's energy of the relaxation that follows is added where an electron leaves, and subtracted where one arrives. A level that takes several electrons at once is the mean of its steps. These levels weren't converged in the cell's size or checked against measurements, and a d or f level can depend strongly on the functional from which G₀W₀ starts.", "host's_gap_eV": 1.41, "levels": {"(+2/0)": {"r²SCAN's_level_as_percent_of_HSE06's_gap": 62, "G₀W₀'s_level_above_its_valence_band_eV": 0.89, "as_percent_of_its_gap": 63, "steps": [{"from_charge": 2, "to_charge": 1, "G₀W₀'s_level_with_the_atoms_held_eV": 1.24, "r²SCAN's_relaxation_energy_eV": 0.08, "change_in_a_larger_supercell_eV": 0.17, "doubt": "The guest has a host atom's site at a charge of +2 but not at +1, so this relaxation energy includes that rearrangement."}, {"from_charge": 0, "to_charge": 1, "G₀W₀'s_level_with_the_atoms_held_eV": 0.04, "r²SCAN's_relaxation_energy_eV": 0.55, "doubt": "Relaxed from its copy nearest the initial structure, the final state lies 0.24 eV higher in this supercell, so the relaxation energy is unsure by at least that difference. The guest has a host atom's site at a charge of 0 but not at +1, so this relaxation energy includes that rearrangement.", "change_in_a_larger_supercell_eV": -0.14}]}}}}, "HSE06": {"method": {"name": "HSE06 supercell at one k-point, with the atoms relaxed from where r²SCAN left them after a search in PBEsol, and from the structures that were supplied afterwards, and corrected for its size, with r²SCAN's changes of energy in a larger supercell of 128 atoms at four k-points", "program": "Our DFT code, after the semilocal runs in VASP 6.6.1, with our own scripts for the search, the relaxations and the size correction", "known_error": "As it's run here, against 9 measured levels of interstitials (all in Si or Ge), this method was 0.13 eV off on average, or 12% of the gap (28% at worst), where guessing mid-gap is 26% off. Any that it didn't find in the gap (2) count as at its edge. That missed our pass mark, since it lacked over a fifth of the levels. It gave no value for 1 more. The tests of the method as it's run here weren't blind: the calculation, and our rules for which values count, were refined after results on those cases had been seen, though nothing was fitted to them."}, "values": {"host_band_gap_eV": 1.36, "stable_charges": [2, 0], "transition_levels": [{"charges": "+2/0", "above_valence_band_eV": 0.9, "below_conduction_band_eV": 0.45}]}}, "DD-RSH-CAM": {"method": {"name": "DD-RSH-CAM supercell at one k-point, with the atoms relaxed from where r²SCAN left them after a search in PBEsol, and from the structures that were supplied afterwards, and corrected for its size, with r²SCAN's changes of energy in a larger supercell of 128 atoms at four k-points", "program": "Our DFT code, after the semilocal runs in VASP 6.6.1, with our own scripts for the search, the relaxations and the size correction", "known_error": "As it's run here, against 9 measured levels of interstitials (all in Si or Ge), this method was 0.23 eV off on average, or 20% of the gap (54% at worst), and mostly too high, where guessing mid-gap is 26% off. Any that it didn't find in the gap (2) count as at its edge. That missed our pass mark, since it lacked over a fifth of the levels. It gave no value for 1 more. The tests of the method as it's run here weren't blind: the calculation, and our rules for which values count, were refined after results on those cases had been seen, though nothing was fitted to them."}, "values": {"host_band_gap_eV": 1.57, "stable_charges": [2, 0, -2], "transition_levels": [{"charges": "+2/0", "above_valence_band_eV": 0.98, "below_conduction_band_eV": 0.59}, {"charges": "0/-2", "above_valence_band_eV": 1.4, "below_conduction_band_eV": 0.17}]}}}, "agreement": "The functionals r²SCAN, HSE06 and DD-RSH-CAM agree that this defect can turn positive (a donor level), but not on whether it can also turn negative (an acceptor level): in r²SCAN and DD-RSH-CAM it is stable at a charge of +2, 0 and −2; in HSE06 at +2 and 0. A level counts here however deep it is, and needn't dope the crystal. Further charges may be stable in r²SCAN. Of the levels that can be compared, (0/−2) differs most: r²SCAN and DD-RSH-CAM put it 96% and 89% of the way up their gaps, and differ by 7% of the gap. These results aren't independent: they share the structures that were supplied, the hybrids otherwise start from r²SCAN's structures and spins, or from each other's, and try no other charge, and r²SCAN takes HSE06's band edges.", "formation_energy_from_the_elements_in_mid_gap": {"about": "The guest comes from its element at 0 K, and any atom that it replaces returns to its own, so no compound limits their chemical potentials. The Fermi level is in the middle of HSE06's gap, and each method has its own lowest charge there. The elements have r²SCAN's structures and magnetic orders in each method, but for weak moments and moves worth under 0.05 eV, and any change that r²SCAN found in a larger supercell is added in each. Unless it's noted otherwise, the r²SCAN and rev-vdW-DF2 values are VASP's, shifted by our DFT code's difference from it on single points in r²SCAN. The HSE06 value comes from the same code and supercells as its levels, with no dispersion forces. The rev-vdW-DF2 value comes from single points in VASP on r²SCAN's structures and spins, at each charge within 0.5 eV of the lowest in r²SCAN. HSE06's and rev-vdW-DF2's formation energies haven't been checked against measurements.", "r²SCAN": {"program": "VASP, shifted towards our DFT code", "charge": 2, "energy_eV": 3.94}, "HSE06": {"program": "our DFT code", "charge": 2, "energy_eV": 3.86, "by_charge_with_fermi_level_at_valence_band_top_eV": {"+2": 2.51, "0": 4.31}}, "rev-vdW-DF2": {"program": "VASP, shifted towards our DFT code", "charge": 2, "energy_eV": 3.45}, "agreement": {"on_the_sign": "they agree", "spread_eV": 0.49, "spread_as_percent_of_the_mean_size": 13}}, "explaining_quantities": {"about": "These are for the first supercell, and the charges that came out stable, except those whose energy is only an estimate. Each functional relaxes from the last one's structure, and stops once it's predicted to gain under 8 meV more (16 in r²SCAN, after its first step), so distances may be a few hundredths of an Å off its own minimum, or still the last one's. One k-point can split bonds that should be equal, by as much as 6% for a soft centre in a narrow gap, and so a splitting of that size doesn't show a real distortion. A guest's move off its site may be false too. Orbitals are Kohn–Sham ones at the supercell's one k-point, which misses the band edges, and count from that functional's own valence-band top with no correction for the cell's charge, so they aren't transition levels. The nearest atoms needn't all be bonded.", "host_band_edges_on_r²SCAN's_structure_with_the_mean_potentials_aligned": {"r²SCAN": {"valence_band_top_eV": 0.0, "conduction_band_bottom_eV": 0.93}, "HSE06": {"valence_band_top_eV": -0.17, "conduction_band_bottom_eV": 1.19}}, "host_static_permittivity_in_r²SCAN_principal_values": [13.6, 13.6, 13.6], "r²SCAN": {"moments_and_shares": "within VASP's atomic spheres", "by_charge": {"+2": {"nearest_atoms_Å": {"As": [2.42, 2.44, 2.44, 2.45], "Ga": [2.56]}, "largest_move_of_a_host_atom_Å": 2.67, "the_cell's_moment_μB": 0, "highest_filled_orbital": {"eV": -0.22, "percent_on_the_guest": 0}, "lowest_empty_orbital": {"eV": 1.25, "percent_on_the_guest": 11}}, "0": {"nearest_atoms_Å": {"Ga": [2.36, 2.4, 2.42, 2.92], "As": [2.43]}, "largest_move_of_a_host_atom_Å": 2.5, "the_cell's_moment_μB": 0, "highest_filled_orbital": {"eV": 0.04, "percent_on_the_guest": 3}, "lowest_empty_orbital": {"eV": 1.64, "percent_on_the_guest": 2}}, "-2": {"no_atom_moved_in_this_functional": true, "nearest_atoms_Å": {"Ga": [2.32, 2.34, 2.36, 2.37]}, "largest_move_of_a_host_atom_Å": 3.93, "the_cell's_moment_μB": 0, "highest_filled_orbital": {"eV": 0.58, "percent_on_the_guest": 2}, "lowest_empty_orbital": {"eV": 1.87, "percent_on_the_guest": 0}}}}, "HSE06": {"moments_and_shares": "Hirshfeld's and Voronoi's, in our DFT code", "by_charge": {"+2": {"nearest_atoms_Å": {"As": [2.41, 2.44, 2.44, 2.44], "Ga": [2.57]}, "largest_move_of_a_host_atom_Å": 2.67, "the_cell's_moment_μB": 0, "highest_filled_orbital": {"eV": -0.21, "percent_on_the_guest": 4}, "lowest_empty_orbital": {"eV": 1.67, "percent_on_the_guest": 12}}, "0": {"nearest_atoms_Å": {"Ga": [2.37, 2.4, 2.43, 2.92], "As": [2.43]}, "largest_move_of_a_host_atom_Å": 2.5, "the_cell's_moment_μB": 0, "highest_filled_orbital": {"eV": 0.02, "percent_on_the_guest": 6}, "lowest_empty_orbital": {"eV": 2.06, "percent_on_the_guest": 7}}}}, "DD-RSH-CAM": {"moments_and_shares": "Hirshfeld's and Voronoi's, in our DFT code", "by_charge": {"+2": {"nearest_atoms_Å": {"As": [2.4, 2.43, 2.43, 2.43], "Ga": [2.57]}, "largest_move_of_a_host_atom_Å": 2.67, "the_cell's_moment_μB": 0, "highest_filled_orbital": {"eV": -0.15, "percent_on_the_guest": 4}, "lowest_empty_orbital": {"eV": 1.73, "percent_on_the_guest": 12}}, "0": {"nearest_atoms_Å": {"Ga": [2.37, 2.41, 2.43, 2.91], "As": [2.43]}, "largest_move_of_a_host_atom_Å": 2.51, "the_cell's_moment_μB": 0, "highest_filled_orbital": {"eV": 0.07, "percent_on_the_guest": 6}, "lowest_empty_orbital": {"eV": 2.09, "percent_on_the_guest": 7}}, "-2": {"nearest_atoms_Å": {"Ga": [2.34, 2.35, 2.36, 2.37]}, "largest_move_of_a_host_atom_Å": 3.95, "the_cell's_moment_μB": 0, "highest_filled_orbital": {"eV": 0.6, "percent_on_the_guest": 2}, "lowest_empty_orbital": {"eV": 2.37, "percent_on_the_guest": 1}}}}}, "structure": {"host": {"relaxed_in": "r²SCAN", "relaxed_by": "our DFT code", "cell": {"a": 5.668}, "sites": [["Ga", "4a", 0, 0, 0], ["As", "4c", 0.25, 0.25, 0.25]], "starting_structure": "a measured one from the Crystallography Open Database"}, "defect_in_r²SCAN": {"supercell_vectors_Å": [[-8.502, 0.0, 8.502], [0.0, 8.502, 8.502], [-8.502, 8.502, 0.0]], "the_16_nearest_atoms_from_the_guest_by_charge_Å": {"+2": [["As", -1.39, 1.41, -1.39], ["As", 1.35, -1.35, -1.53], ["As", -1.53, -1.35, 1.35], ["As", 1.35, 1.52, 1.35], ["Ga", 1.48, -1.48, 1.48], ["Ga", -2.84, 2.86, 0.0], ["Ga", -2.86, 0.03, -2.85], ["Ga", -0.01, 2.86, -2.84], ["Ga", -0.1, -2.79, -2.93], ["Ga", -2.93, -2.79, -0.1], ["Ga", 2.79, 2.93, -0.1], ["Ga", -0.1, 2.93, 2.79], ["Ga", 2.79, 0.1, -2.93], ["Ga", -2.94, 0.1, 2.79], ["Ga", 2.88, -2.88, -0.19], ["Ga", -0.19, -2.88, 2.88]], "0": [["Ga", -1.3, 1.4, 1.39], ["Ga", -1.39, -1.29, -1.47], ["Ga", 1.55, 1.29, -1.35], ["As", 0.36, -2.26, 0.82], ["Ga", 2.36, -1.24, 1.19], ["As", -2.7, 2.81, -0.04], ["As", 0.14, 2.78, -2.81], ["As", 0.05, -2.73, -2.86], ["As", -2.84, 0.1, 2.77], ["As", -2.84, -2.79, -0.07], ["As", -2.81, 0.06, -2.88], ["As", 0.04, 2.91, 2.78], ["As", 2.89, 2.87, -0.06], ["As", 2.97, 0.04, -2.91], ["As", 3.03, 0.19, 2.88], ["As", -0.3, -2.93, 3.01]], "-2": [["Ga", -1.45, -1.21, -1.35], ["Ga", -1.42, 1.26, 1.36], ["Ga", 1.35, 1.36, -1.37], ["Ga", 1.31, -1.45, 1.33], ["As", -0.11, 2.69, 2.8], ["As", 2.78, -0.11, 2.8], ["As", 2.81, 2.78, -0.02], ["As", -2.87, 2.73, 0.0], ["As", 2.82, 0.01, -2.8], ["As", -0.02, 2.78, -2.85], ["As", -2.89, -0.1, 2.79], ["As", 2.78, -2.91, -0.02], ["As", -0.96, -3.38, -1.97], ["As", -0.03, -2.92, 2.79], ["As", -2.89, -0.05, -2.89], ["As", -2.87, -2.92, -0.02]]}}}, "notes": {"on all the methods": ["Charges from +4 to −2 were calculated, in a supercell of 54 atoms whose images lie 12.0 Å apart. There, at one mean-value k-point, away from Γ, VASP relaxed 117 defect structures with PBEsol, and then, with r²SCAN, the best at each charge that the defect held. A relaxation stops, often at its first step in the second functional, once it is predicted to gain under 4 meV more in the first or 8 meV in the second (16 after its first step), and that gain is counted. One that runs out of steps may have up to 50 meV left. The size correction (after Kumagai and Oba) uses a static permittivity of 13.6. Of the structures in PBEsol, 60 began from random places, at charges of +2, +1, 0, −1 and −2. Where PBEsol left other forms near the best there, the lowest few were relaxed in r²SCAN too. Last, 13 in PBEsol began from the best structure of a nearby charge. That stage, with its finds carried to nearby charges, lowered the first supercell's own state by 0.07 eV at +1. After all that, six more structures were supplied, since earlier runs suggested a lower state or a further stable charge. At −2 there was one that this study's own search had found and set aside, since atoms that it pushes outwards end in the far half of the first supercell. At −1 there was one that we had relaxed in PBEsol from a form that this study's own search had set aside. At +2 and 0 there were two that we had reached by relaxations, at this charge or others, from a structure that a separate search of ours by DFT had found for the same defect in another supercell. At −1 and −2 there were two that we had reached by relaxations, at this charge or others, from a starting structure with the guest in a host atom's place and that atom beside it. Each was relaxed in r²SCAN in the first supercell and, if it was sound there, in the larger one, which decides. That lowered r²SCAN's own state by 0.22 eV at +2, 0.23 eV at 0, 0.26 eV at −1 and 0.63 eV at −2. Each form that we had reached so was also tried in PBEsol at any nearby charge where it seemed promising, and only the best were supplied. A form that had been set aside was also relaxed in PBEsol at any nearby charges that the defect held, and was supplied there only if it then seemed likely to win.", "But for what was supplied, only its likeliest places and some random ones were calculated, so a lower one may have been missed.", "A guest that takes a host atom's site, and leaves that atom between the others, can count as this defect too, but the search often misses such forms. The values aren't compared with those of the two as separate defects, which may cost less.", "At a charge of +2 it has in effect taken one Ga's site in the first supercell, so the atom without a site is the host's.", "Only the nearest neighbours are listed, so longer bonds may be left out.", "Every value leaves out spin–orbit coupling, which in r²SCAN narrows the host's gap by 0.11 eV (11%).", "The host was relaxed with its symmetry kept. On a coarser k-mesh that both codes took, VASP's gap with the supercell's PAW files differs from our DFT code's in HSE06 by −0.016 eV (−1.2%), and in DD-RSH-CAM by −0.075 eV (−4.7%). The conduction-band bottom is set by our DFT code's gap, so depths below it from VASP's cells would change by as much against VASP's own.", "DD-RSH-CAM's share of exact exchange comes from the electronic permittivity in r²SCAN, and wasn't made self-consistent. Fitted to the screening in the random-phase approximation on r²SCAN's bands, its inverse range is 1.20 Å⁻¹.", "The search can still miss a lower structure. In 91 settled defects of a random sample, twelve further random starting structures at each charge that they held lowered the least energy at some Fermi level by over 0.1 eV in 11, in r²SCAN's first supercell. The median of those falls was 0.4 eV (17% of the gap), and the largest 1.9 eV. Counting unstable charges too, 27 of 424 states fell by over 0.1 eV. This record's values include no such further random structures.", "At a charge of +1, the stage with random starts replaced the search's earlier state, for a gain of under 0.5 eV. That earlier state didn't go on to any larger supercell or hybrid, where it could be the lower. ", "To scale any error here, 0.1 eV is 7.4% of this crystal's gap in HSE06. The tests and other runs of ours that the methods' notes cite mostly used earlier builds of the programs."], "on r²SCAN": ["Aligned by the mean electrostatic potential, HSE06's valence-band top lies 0.17 eV below r²SCAN's, and its conduction-band bottom 0.25 eV above r²SCAN's, whose gap is 0.93 eV with the supercell's settings. Unless it is said below, a deep level stays put while those edges move, so its depth changes by that edge's shift.", "With r²SCAN, VASP also relaxed the states that are stable or nearly so in a larger supercell, of 128 atoms whose images lie 16.0 Å apart, and corrected them likewise. That changed their energies by 0.00 eV at +2, +0.17 eV at +1, +0.03 eV at 0, +0.34 eV at −1 and +0.33 eV at −2. In that cell they and the perfect crystal were last relaxed with four k-points in place of one, which by itself changed their energies by up to 0.23 eV, except that a state with a trapped or a widely spread carrier kept one, and takes that change from a state without it. The results include those changes, while the structures and the relaxation that follows a capture are the first cell's. Any other charge takes the change of the nearest one that was repeated. Counting from the valence-band top, the first cell alone gave (+2/0) at 0.82 eV; (0/−1) at 1.07 eV; (−1/−2) at 1.25 eV. A still larger cell might move (0/−2) by up to as much again, either way.", "The level (+2/0) takes more than one electron at once (negative U), and there the charge +1 lies 0.36 eV higher. The level (0/−2) takes more than one electron at once, but there the charge −1 lies 0.08 eV higher, so near that a negative U isn't shown.", "At a charge of +2, it has 4 As at 2.44 Å and 1 Ga at 2.56 Å, and one Ga atom has moved 2.7 Å away from it. At a charge of 0, it has 3 Ga at 2.36 to 2.42 Å and 1 As at 2.43 Å, and one As atom has moved 2.5 Å away from it, and two As have formed a bond of 2.38 Å. At a charge of −2, it has 4 Ga at 2.32 to 2.37 Å, and one As atom has moved 3.9 Å away from it, and two As have formed a bond of 2.60 Å.", "At a charge of +1 the defect can capture an electron from the conduction-band bottom, which frees 0.88 eV. Its luminescence isn't settled, since too much of its relaxation depends on how the final state lies in the supercell. The atoms then rearrange, by 26.9 amu^½ Å in mass-weighted distance. An atom moves by 1.5 Å or more, even to the nearest copy of the final structure. Any error in HSE06's gap passes into these energies. So this capture's relaxation may include a step from one well to another, which one pair of parabolas doesn't describe, and no phonon energy, Huang–Rhys factor, barrier or width is given. The two charges' structures weren't found in matching places and orientations, and copies that are alike in the crystal can differ in energy in this supercell at its one k-point. So the final state was relaxed again from its copy nearest the initial structure, and ended 0.21 eV higher. This capture is at the level (+1/0), 0.47 eV above the valence-band top and 0.88 eV below the conduction-band bottom. That isn't among the levels above, since the state at a charge of +1 misses being stable by 0.36 eV where it comes nearest. In that state, with one unpaired electron and 30% of the atoms' spin on one Si, it has 3 As at 2.52 to 2.58 Å and 4 Ga at 2.57 to 2.72 Å. The guest has a host atom's site at a charge of 0 but not at +1, so the zero-phonon line and any relaxation energy include that rearrangement, which a capture may not bring about.", "At a charge of −1 at least one starting structure didn't settle, or moved atoms too far out for this cell, and is left out. That near the conduction-band bottom, and at so high a charge, (0/−2) may not lie in the gap at all, given the error of the correction for the cell's size.", "These numbers aren't settled, and are only for information. With the Fermi level at the valence-band top, the formation energy came out at 4.61 eV at a charge of +4.", "With the Fermi level at the valence-band top, the formation energy is 3.80 eV at a charge of +3. By these runs that charge is never stable, and in a larger cell the defect may not keep it.", "The level (0/−2) lies inside r²SCAN's own conduction band, and would leave the gap if it moved with that edge to HSE06's.", "The chemical potentials rest on energies at 0 K in r²SCAN, by our DFT code, of the elements, the host and any competing phases, each relaxed within its symmetry and searched for lower magnetic states in small cells. Those phases were picked from lists of known and predicted crystals by earlier calculations and learned potentials' estimates, so one may have been missed. Unmeasured cells that seem to be only the host with a little of the guest weren't counted.", "At a charge of 0 and −2 it has in effect taken one As's site in the first supercell, so the atom without a site is the host's."], "on HSE06": ["Our DFT code then relaxed the perfect cell and 14 of the defect's structures in HSE06, on the same lattice. The perfect cell's atoms hardly moved. The valence-band top is the perfect cell's highest level, moved by HSE06's step from its k-point to the true top, and the gap of 1.4 eV is HSE06's by our DFT code.", "At each structure's end our DFT code searched for a lower electronic state, with the net spin free. The atoms were held in that search, so it can miss a state that is lower only once they have moved. For the states that count it found none more than 0.03 eV lower.", "Last, this hybrid relaxed the defect straight from each supplied structure. At +2, 0, −1 and −2 that gave the state that counts, whose gain on relaxing is from there.", "With r²SCAN, VASP also relaxed the states that are stable or nearly so in a larger supercell, of 128 atoms whose images lie 16.0 Å apart, and corrected them likewise. That changed their energies by 0.00 eV at +2, +0.17 eV at +1, +0.03 eV at 0, +0.34 eV at −1 and +0.33 eV at −2. In that cell they and the perfect crystal were last relaxed with four k-points in place of one, which by itself changed their energies by up to 0.23 eV, except that a state with a trapped or a widely spread carrier kept one, and takes that change from a state without it. HSE06 wasn't run in that cell, and its energies at those charges are given the same changes. A still larger cell might move a level by up to as much again, either way. Any other charge takes the change of the nearest one that was repeated.", "As the Fermi level rises through the gap, the defect's charge goes from +2 to 0. (+2/0) lies 0.90 eV above the valence-band top and 0.45 eV below the conduction-band bottom. It takes more than one electron at once (negative U), and there the charge +1 lies 0.36 eV higher. No negative state was found to be stable in the gap (though the crossing (0/−2) lies only 0.02 eV inside the conduction band).", "Counting from the valence-band top, the study from r²SCAN's energies, in the same gap, has (+2/0) at 0.84 eV; (0/−2) at 1.31 eV.", "At a charge of +2, it has 4 As at 2.41 to 2.44 Å and 1 Ga at 2.57 Å, and one Ga atom has moved 2.7 Å away from it. At a charge of 0, it has 3 Ga at 2.37 to 2.43 Å and 1 As at 2.43 Å, and one As atom has moved 2.5 Å away from it, and two As have formed a bond of 2.37 Å.", "At a charge of −2 it can rearrange, but the best such structure that was found misses being stable by 0.03 eV where it comes nearest: it has 4 Ga at 2.33 to 2.37 Å, and one As atom has moved 3.9 Å away from it, and two As have formed a bond of 2.58 Å.", "The defect's own relaxation in HSE06 gained 0.01 eV at +4, 0.01 eV at +3, 0.01 eV at +2, 0.01 eV at +1, 0.01 eV at 0, 0.01 eV at −1 and 0.01 eV at −2.", "The following capture's numbers are only for information, and aren't settled, since one of its two states isn't counted as stable. At a charge of +1 the defect can capture an electron from the conduction-band bottom, which frees 0.81 eV. Its luminescence isn't settled, since too much of its relaxation depends on how the final state lies in the supercell, so these numbers are only for information. The atoms then rearrange, by 26.9 amu^½ Å in mass-weighted distance, and give 0.76 eV to phonons, so the emission peaks at 0.05 eV. Of that relaxation, 0.02 eV is the correction for the cell's size, mostly for the ions' polarisation beyond it. The motion and its forces are only those within the cell. An atom moves by 1.5 Å or more, even to the nearest copy of the final structure. Any error in HSE06's gap passes into these energies. So this capture's relaxation may include a step from one well to another, which one pair of parabolas doesn't describe, and no phonon energy, Huang–Rhys factor, barrier or width is given. The two charges' structures weren't found in matching places and orientations, and copies that are alike in the crystal can differ in energy in this supercell at its one k-point. So the final state was relaxed again from its copy nearest the initial structure, and ended 0.24 eV higher. The relaxation above is to the state as first found, and is unsure by at least that difference, which is 31% of it. This capture is at the level (+1/0), 0.54 eV above the valence-band top and 0.81 eV below the conduction-band bottom. That isn't among the levels above, since the state at a charge of +1 misses being stable by 0.36 eV where it comes nearest. In that state, with one unpaired electron, it has 3 As at 2.50 to 2.57 Å and 4 Ga at 2.58 to 2.75 Å. The guest has a host atom's site at a charge of 0 but not at +1, so the zero-phonon line and any relaxation energy include that rearrangement, which a capture may not bring about.", "At a charge of −1 at least one starting structure didn't settle, or moved atoms too far out for this cell, and is left out.", "At a charge of 0 it has in effect taken one As's site in the first supercell, so the atom without a site is the host's."], "on DD-RSH-CAM": ["Our DFT code then relaxed the perfect cell and 14 of the defect's structures in DD-RSH-CAM, on the same lattice. The perfect cell's atoms hardly moved. The valence-band top is the perfect cell's highest level, moved by DD-RSH-CAM's step from its k-point to the true top, and the gap of 1.6 eV is DD-RSH-CAM's by our DFT code. DD-RSH-CAM's share of exact exchange falls from 100% at short range to 9% at long range, which is the inverse of the crystal's electronic permittivity, and is half way between at 0.4 Å.", "At each structure's end our DFT code searched for a lower electronic state, with the net spin free. The atoms were held in that search, so it can miss a state that is lower only once they have moved. For the states that count it found none more than 0.03 eV lower.", "Last, this hybrid relaxed the defect straight from each supplied structure. At +2, 0, −1 and −2 that gave the state that counts, whose gain on relaxing is from there.", "With r²SCAN, VASP also relaxed the states that are stable or nearly so in a larger supercell, of 128 atoms whose images lie 16.0 Å apart, and corrected them likewise. That changed their energies by 0.00 eV at +2, +0.17 eV at +1, +0.03 eV at 0, +0.34 eV at −1 and +0.33 eV at −2. In that cell they and the perfect crystal were last relaxed with four k-points in place of one, which by itself changed their energies by up to 0.23 eV, except that a state with a trapped or a widely spread carrier kept one, and takes that change from a state without it. DD-RSH-CAM wasn't run in that cell, and its energies at those charges are given the same changes. A still larger cell might move a level by up to as much again, either way. Any other charge takes the change of the nearest one that was repeated.", "As the Fermi level rises through the gap, the defect's charge goes from +2 to 0, then −2. (+2/0) lies 0.98 eV above the valence-band top and 0.59 eV below the conduction-band bottom. It takes more than one electron at once (negative U), and there the charge +1 lies 0.24 eV higher. (0/−2) lies 1.40 eV above the valence-band top and 0.17 eV below the conduction-band bottom. It takes more than one electron at once (negative U), and there the charge −1 lies 0.10 eV higher.", "Counting from the valence-band top, the study from r²SCAN's energies, in HSE06's gap of 1.4 eV, has (+2/0) at 0.84 eV; (0/−2) at 1.31 eV. That puts (+2/0) 0.52 eV and (0/−2) 0.05 eV below HSE06's conduction-band bottom.", "At a charge of +2, it has 4 As at 2.40 to 2.43 Å and 1 Ga at 2.57 Å, and one Ga atom has moved 2.7 Å away from it. At a charge of 0, it has 3 Ga at 2.37 to 2.43 Å and 1 As at 2.43 Å, and one As atom has moved 2.5 Å away from it, and two As have formed a bond of 2.37 Å. At a charge of −2, it has 4 Ga at 2.34 to 2.37 Å, and one As atom has moved 3.9 Å away from it, and two As have formed a bond of 2.58 Å.", "The defect's own relaxation in DD-RSH-CAM gained 0.01 eV at +4, 0.01 eV at +3, 0.02 eV at +2, 0.02 eV at +1, 0.02 eV at 0, 0.01 eV at −1 and 0.01 eV at −2.", "The following capture's numbers are only for information, and aren't settled, since one of its two states isn't counted as stable. At a charge of +1 the defect can capture an electron from the conduction-band bottom, which frees 0.83 eV. Its luminescence isn't settled, since too much of its relaxation depends on how the final state lies in the supercell, so these numbers are only for information. The atoms then rearrange, by 27.0 amu^½ Å in mass-weighted distance, and give 0.58 eV to phonons, so the emission peaks at 0.25 eV. Of that relaxation, 0.02 eV is the correction for the cell's size, mostly for the ions' polarisation beyond it. The motion and its forces are only those within the cell. An atom moves by 1.5 Å or more, even to the nearest copy of the final structure. Any error in DD-RSH-CAM's gap passes into these energies. So this capture's relaxation may include a step from one well to another, which one pair of parabolas doesn't describe, and no phonon energy, Huang–Rhys factor, barrier or width is given. The two charges' structures weren't found in matching places and orientations, and copies that are alike in the crystal can differ in energy in this supercell at its one k-point. So the final state was relaxed again from its copy nearest the initial structure, and ended 0.24 eV higher. The relaxation above is to the state as first found, and is unsure by at least that difference, which is 42% of it. This capture is at the level (+1/0), 0.74 eV above the valence-band top and 0.83 eV below the conduction-band bottom. That isn't among the levels above, since the state at a charge of +1 misses being stable by 0.24 eV where it comes nearest. In that state, with one unpaired electron, it has 3 As at 2.50 to 2.56 Å and 4 Ga at 2.59 to 2.74 Å. The guest has a host atom's site at a charge of 0 but not at +1, so the zero-phonon line and any relaxation energy include that rearrangement, which a capture may not bring about.", "At a charge of −1 at least one starting structure didn't settle, or moved atoms too far out for this cell, and is left out. That near the conduction-band bottom, and at so high a charge, (0/−2) may not lie in the gap at all, given the error of the correction for the cell's size.", "At a charge of 0 and −2 it has in effect taken one As's site in the first supercell, so the atom without a site is the host's."]}, "run_times": ["HSE06 single point, with a search for lower states, in our DFT code (54 atoms): 153 s on 8 vCPUs (AMD EPYC).", "HSE06 relaxation, with a search for lower states, in our DFT code, 3 runs (54 to 55 atoms): 97 to 393 s each on 8 vCPUs (AMD EPYC).", "HSE06 band edges of the host in our DFT code (2 atoms): 4 s on 16 vCPUs (AMD EPYC).", "HSE06 relaxation, with a search for lower states, in our DFT code, 8 runs (55 atoms): 11 to 25 s each on one H200.", "DD-RSH-CAM single point, with a search for lower states, in our DFT code (54 atoms): 197 s on 8 vCPUs (AMD EPYC).", "DD-RSH-CAM relaxation, with a search for lower states, in our DFT code, 3 runs (54 to 55 atoms): 93 to 487 s each on 8 vCPUs (AMD EPYC).", "DD-RSH-CAM band edges of the host in our DFT code (2 atoms): 6 s on 16 vCPUs (AMD EPYC).", "DD-RSH-CAM relaxation, with a search for lower states, in our DFT code, 8 runs (55 atoms): 17 to 28 s each on one H200.", "HSE06 relaxation, with a search for lower states, in our DFT code, 5 runs (55 atoms): 12 to 17 s each on one H100.", "HSE06 single point, with a search for lower states, in our DFT code (55 atoms): 9 s on one H100.", "DD-RSH-CAM relaxation, with a search for lower states, in our DFT code, 5 runs (55 atoms): 18 to 21 s each on one H100.", "DD-RSH-CAM single point, with a search for lower states, in our DFT code (55 atoms): 17 s on one H100.", "HSE06 single point of a reference in our DFT code (2 atoms): 7 s on 8 vCPUs (AMD EPYC).", "r²SCAN single point, with a search for lower states, in our DFT code, 4 runs (54 to 55 atoms): 32 to 71 s each on 8 vCPUs (AMD EPYC, AMD EPYC 9755).", "r²SCAN single point of a reference in our DFT code (2 atoms): 2 s on 8 vCPUs (AMD EPYC).", "G₀W₀ of the host in our DFT code (2 atoms): 6 s on 16 vCPUs (AMD EPYC).", "G₀W₀ of a doped supercell in our DFT code, 2 runs (55 atoms): 121 to 338 s each on 16 vCPUs (AMD EPYC 9755)."]}